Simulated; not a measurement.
{"series": "The resistivity of foreign atoms on the Co site 4c (number 1) of Co2Si", "what_changes": "the foreign element", "about": "These values are gathered from the members' own records, and the series may have further members that aren't given here. A pair of members is compared in the methods that have both. The methods disagree on it if two put it in opposite orders, each by more than any stated margin, and it's otherwise too close to tell if one is within that margin. Signs are counted likewise. A percentage is null where the mean size is within the margin. Agreement between methods doesn't show that they're right.", "quantities": [{"quantity": "the added resistivity in the dilute limit, in µΩ·cm per at.%, as a mean over directions", "methods_and_checks": ["The cold residual resistivity of a lone relaxed defect, by plane-wave PAW DFT, with no spin–orbit coupling. This method passed its lab check on elemental metals. The main method differed from the measured residual resistivities of 67 solutes and vacancies, in 12 elemental metals, by 30% on average, where our limit for passing is 35%. The 6 vacancies were off by a factor of 1.6 on average (5 too high), and the 12 solutes in cobalt by a factor of 1.6 on average (11 too low). The worst was a magnetic solute, too low by a factor of 4.9 in r²SCAN, but within a quarter in three other functionals. The main method differed from 6 less certain values, among them Ru's only two, by a factor of 2.3 on average. We found no measurement for Rh, Ir or a compound."], "members": [{"member": "H bound to a vacancy on the Co site 4c (number 1)"}, {"member": "B bound to a vacancy on the Co site 4c (number 1)"}, {"member": "C bound to a vacancy on the Co site 4c (number 1)"}, {"member": "N bound to a vacancy on the Co site 4c (number 1)"}, {"member": "O bound to a vacancy on the Co site 4c (number 1)"}, {"member": "F bound to a vacancy on the Co site 4c (number 1)"}, {"member": "Al"}, {"member": "P"}, {"member": "Cl bound to a vacancy on the Co site 4c (number 1)"}, {"member": "Ti"}, {"member": "Ni"}, {"member": "Cu"}, {"member": "Ge"}, {"member": "W"}, {"member": "Pt"}]}]}